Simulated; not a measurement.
{"formula": "Hf4VSn", "space_group": "C2/c", "property": "magnetic ground state among collinear orders", "method": {"name": "r²SCAN", "program": "dft", "known_error": "On metals with no moment on V to Ni or in an f shell in our tests, it told rightly whether a magnet has a net moment or is an antiferromagnet in 4 of 7, gave moments to 7 of 18 that have no magnetic order, and made weak magnets' moments several times too large. Its competing phases and elements may have used any of our builds. Put on one zero, their energies agreed within 0.13 meV per atom in nine of ten, but about one magnetic run in fifty ended in another state."}, "notes": ["The moments are spins alone, and a site's is that within a sphere whose radius is about 0.4 of its atom's shortest bond.", "A label such as Hf2 counts that element's sites, in the structure's order.", "The values with spin–orbit coupling rest on a further run, with no atom moved and the spins started along c. All the others leave it out.", "The polarisation is averaged over about 0.1 eV."], "caution": "Some of these results are doubtful; see the notes after them.", "structure": {"cell": {"a": 8.004, "b": 12.374, "c": 5.533, "beta": 111.12}, "sites": [["Hf", "8f", 0.1037, 0.1811, 0.0619], ["Hf", "8f", 0.2161, 0.4163, 0.3553], ["V", "4e", 0, 1.0001, 0.25], ["Sn", "4e", 0, 0.6188, 0.25]], "relaxed_in": "r²SCAN", "starting_structure": "a calculated one from the Alexandria database"}, "values": {"magnetic_order": "ferromagnetic", "kind_of_order_is_decided_in_this_method": false, "net_moment_μB_per_formula_unit": 0.29, "magnetisation_T": 0.027, "site_moments_μB": {"Hf2": 0.05}, "spin_polarisation_at_fermi_level_percent": 1, "with_spin_orbit": {"net_spin_moment_μB_per_formula_unit": 0.2}, "without_it_on_the_same_k_points": {"net_spin_moment_μB_per_formula_unit": 0.29}, "list_of_orders": [{"order": "parallel spins", "energy_meV_per_magnetic_atom": 0}, {"order": "no moments", "energy_meV_per_magnetic_atom": 0.9}]}, "ground_state": {"method": "r²SCAN", "program": "dft", "energy_above_hull_meV_per_atom": 115}, "notes_on_the_results": {"notes": ["By their coarse meshes of k-points, the list's energies can be several meV off.", "The magnetic order is undecided, since the lowest states are too close to rank with confidence. The values are for one of them. DFT often gives a metal weak moments that the real one lacks, so this one's may not be real.", "This is the lowest state found from eight collinear starts. The list's distances and energies, per magnetic atom, are from rougher runs with fewer k-points, on the structure relaxed from parallel spins. With the full k-points, and relaxed only where that promised a gain, the best other state lies 0.6 meV per magnetic atom higher. The atoms that count as magnetic here are half of the Hf."]}}